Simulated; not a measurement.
{"formula": "Cu6Sn5", "space_group": "C2/c", "property": "relaxed structure and ground state", "method": {"name": "PBE", "program": "dft", "in_general": "The crystal is relaxed with density functional theory in a plane-wave PAW code, using PBE, a GGA functional, with spin. DFT starts from a learned potential's guess (PET-MAD or PET-OMat) where that lies near the starting structure, and from the starting structure too where the guess goes far. A few collinear magnetic orders are tried wherever a moment survives, and the relaxation keeps the starting symmetry unless such an order lowers it. All this is at 0 K, for perfectly ordered crystals, without zero-point energy, spin–orbit coupling, a Hubbard U or long-range dispersion forces."}, "values": {"volume_Å3_per_atom": 18.38, "density_g_per_cm3": 8.01, "formation_energy_eV_per_atom": -0.014, "band_gap_eV": 0.0, "magnetic_order": "none"}, "structure": {"cell": {"a": 11.142, "b": 7.386, "c": 9.935, "beta": 98.51}, "sites": [["Cu", "4a", 0, 0, 0], ["Cu", "4e", 0, 0.1608, 0.25], ["Cu", "8f", 0.1016, 0.4726, 0.2041], ["Cu", "8f", 0.1932, 0.0047, 0.8903], ["Sn", "4e", 0, 0.7996, 0.25], ["Sn", "8f", 0.1085, 0.3367, 0.4716], ["Sn", "8f", 0.2135, 0.1554, 0.1426]], "relaxed_in": "PBE", "starting_structure": "a measured one from the Crystallography Open Database", "before_relaxation": {"space_group": "C2/c", "cell": {"a": 11.036, "b": 7.288, "c": 9.841, "beta": 98.81}, "sites": [["Cu", "4a", 0, 0, 0], ["Cu", "4e", 0, 0.1667, 0.25], ["Cu", "8f", 0.1, 0.4862, 0.2], ["Cu", "8f", 0.1959, 0.0069, 0.8917], ["Sn", "4e", 0, 0.8057, 0.25], ["Sn", "8f", 0.1083, 0.3472, 0.4666], ["Sn", "8f", 0.2116, 0.1667, 0.1442]]}}, "measured": ["Measured at an unlisted temperature: a = 11.036 Å, b = 7.288 Å, c = 9.841 Å and β = 98.81° (Larsson et al., Acta Crystallographica B, 1994; COD 2101211). The relaxed volume is 3.4% larger. In the measured cell, the relaxed fractional coordinates put every atom within 0.11 Å of its measured place."], "notes_on_the_results": {"notes": ["Relaxed Cu₆Sn₅: space group C2/c, 22 atoms in the primitive cell, 18.38 Å³ per atom, 8.01 g/cm³", "Neighbours: Cu1 has 4 Cu (2 at 2.55 and 2 at 2.75 Å) and 6 Sn (2 at 2.80, 2 at 2.83 and 2 at 2.89 Å). Cu2 has 6 Cu (2 at 2.64, 2 at 2.68 and 2 at 2.75 Å) and 5 Sn (1 at 2.67, 2 at 2.68 and 2 at 2.75 Å). Cu3 and Cu4 have 3 Cu at 2.55 to 2.68 Å and 6 Sn at 2.72 to 2.88 Å. Sn1 has 7 Cu at 2.67 to 2.89 Å and 4 Sn (2 at 3.33 and 2 at 3.38 Å). Sn2 and Sn3 have 7 Cu at 2.68 to 2.88 Å and 3 Sn at 3.33 to 3.38 Å.", "Formation energy: −0.014 eV per atom, from fcc Cu (space group Fm-3m) and grey Sn (space group Fd-3m).", "Magnetism: no moments. No lower state came from starting with parallel spins.", "Band gap (PBE): none, so it is a metal. The density of states at the Fermi level, averaged over about 0.1 eV, is 0.34 per eV per atom."]}, "run_times": {"this_calculation": ["The learned potential PET-MAD, first guess at the structure, which DFT may not use (22 atoms): 21 s on 4 vCPUs (Intel Xeon).", "PBE single point, 2 runs (22 atoms): 62 s (30 k-points, spin-polarised) and 71 s (96 k-points, light settings) on 4 vCPUs (Intel Xeon).", "PBE single point, 3 runs (22 atoms): from 13 s (96 k-points, spin-polarised, light settings) to 23 s (240 k-points) on 16 vCPUs (AMD EPYC), summing to 52 s.", "PBE relaxation, 2 runs (22 atoms): 20 s (100 k-points, 5 steps) and 36 s (240 k-points, 4 steps) on 16 vCPUs.", "PBE single point with band energies (22 atoms, 120 k-points, bands at 179 k-points): 29 s on 16 vCPUs (AMD EPYC).", "Together these used 47 vCPU-minutes."]}}